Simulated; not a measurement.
{"material": "amorphous Y₂O₃ on Ge", "family": "amorphous insulators on silicon, germanium and other cubic channels", "design": {"channel": "Ge", "host": "Y", "guest": null, "share": 0.3, "nitrogen": 0}, "what": "one periodic stack of amorphous Y₂O₃ and Ge(001), with two interfaces", "formula": "Y48Ge88O88", "method": "A stack is periodic, with two abrupt interfaces on Ge(001), and has no native oxide, interlayer, hydrogen or fixed charge. The insulator has just enough extra anions to take the electrons of the faces' cut bonds. The insulator was melted and quenched between the faces by the learned potential PET-MAD, with every mass set to 25 u, under restraints that keep the channel whole, its back bonds free of anions, the anions apart and the film unpolarised. Then r²SCAN relaxed it for up to about eight steps at one k-point, with the channel's inner planes held, and lined up the two sides by the potentials at their atoms. The insulator's edges are medians over 6 cells of the glass alone, which PET-MAD quenched and r²SCAN relaxed. They are from PBE0 with 1/ε∞ of exact exchange, in one snapshot of PET-MAD's zero-point and 300 K vibrations. The channel's edges are HSE06's at r²SCAN's lattice, with the valence edge raised as spin–orbit coupling raises r²SCAN's. The code is our DFT code, but for the channel's lattice and spin–orbit shift and the glass's ε∞, which are VASP's.", "check_against_measurements": {"summary": "This method failed its check, against internal photoemission from one group on 12 channels and photoemission from seven groups on silicon. Between channels, a change in the insulator's conduction edge over the channel's valence edge was 0.68 eV off (root mean square), where 0.5 was allowed and predicting no change gives 0.70. A change of insulator was 0.69 eV off for electrons, against 0.64, and 0.87 for holes, against 0.92. Without silica, both were about twice as far off as predicting no change. Against internal photoemission, the conduction edges of insulators other than silica lay 0.5 eV too low on silicon, on average, and 0.5 eV too high on germanium. Barriers for holes were 0.7 eV too high on average, and Al₂O₃'s and HfO₂'s on silicon 0.9 to 2.3 eV too high. Nine of the alloy channels weren't compared, SiGe among them. The channel's gap, which the barrier for electrons subtracts, is unchecked, as are the density, the permittivity and the bonds.", "properties": {}}, "caveats": ["The potential feels no long-range field, and it sets where the ions near the interface end up, and so the interface's dipole. Melting eight pairs again in r²SCAN moved their mean barriers by up to 0.7 eV, and the standard errors leave that out.", "A stack has a gap if r²SCAN gives it over 0.3 eV at its one k-point. The others are averaged in, and the mean is unsound if they are the majority.", "By our own rule, a cell is partly crystallised if its cations' strongest Bragg peak is over half a perfect crystal's. Glassy ones have 0.15 to 0.4 of it, and some lie between.", "The hybrid's gaps of these glasses can miss those of real films by about 2 eV either way. Silica's is 9.9 eV against a measured 8.9 (Afanas'ev and Stesmans, 2000)."], "this_stack": {"electron_barrier_ev": 2.421, "hole_barrier_ev": 2.425, "r2scan_gap_at_one_k_point_ev": 0.86}, "mean_of_all_stacks": {"electron_barrier_ev": 2.409, "hole_barrier_ev": 2.436, "percent_with_a_gap": 90.0}, "partly_crystallised": false, "strongest_bragg_peak_of_the_cations": 0.233, "mean_atom_of_the_channel_faces": {"bonds_to_insulator_anions": 2.125, "bonds_to_insulator_cations": 0.0, "bonds_along_the_face": 0.0, "share_with_under_four_bonds": 0.0}, "largest_force_left_ev_angstrom": 0.092, "quench_ps": 13.8, "structure_from_learned_potential": {"lattice_angstrom": [[11.361, 0.0, 0.0], [0.0, 11.361, 0.0], [0.0, 0.0, 31.88]], "sites_fractional": [["Ge", 0.0194, 0.0389, 0.4455], ["Ge", 0.2436, 0.2367, 0.4439], ["Ge", 0.0331, 0.5001, 0.4459], ["Ge", 0.2252, 0.7294, 0.4483], ["Ge", 0.5324, 0.9923, 0.4483], ["Ge", 0.7188, 0.2213, 0.4537], ["Ge", 0.5387, 0.5345, 0.4531], ["Ge", 0.76, 0.7465, 0.4431], ["Ge", 0.1375, 0.3724, 0.3972], ["Ge", 0.3834, 0.1108, 0.4056], ["Ge", 0.1189, 0.8749, 0.4044], ["Ge", 0.3837, 0.631, 0.4066], ["Ge", 0.6241, 0.3751, 0.4074], ["Ge", 0.8715, 0.137, 0.4021], ["Ge", 0.6433, 0.8774, 0.3978], ["Ge", 0.8872, 0.616, 0.4032], ["Ge", 0.0002, 0.2542, 0.3561], ["Ge", 0.2507, 0.9965, 0.359], ["Ge", 0.9991, 0.7508, 0.3574], ["Ge", 0.2609, 0.5071, 0.3575], ["Ge", 0.4989, 0.2497, 0.3601], ["Ge", 0.7586, 0.0081, 0.3554], ["Ge", 0.5033, 0.7537, 0.3581], ["Ge", 0.7517, 0.4953, 0.3593], ["Ge", 0.125, 0.125, 0.3118], ["Ge", 0.375, 0.375, 0.3118], ["Ge", 0.125, 0.625, 0.3118], ["Ge", 0.375, 0.875, 0.3118], ["Ge", 0.625, 0.125, 0.3118], ["Ge", 0.875, 0.375, 0.3118], ["Ge", 0.625, 0.625, 0.3118], ["Ge", 0.875, 0.875, 0.3118], ["Ge", 0.0, 0.0, 0.2673], ["Ge", 0.25, 0.25, 0.2673], ["Ge", 0.0, 0.5, 0.2673], ["Ge", 0.25, 0.75, 0.2673], ["Ge", 0.5, 0.0, 0.2673], ["Ge", 0.75, 0.25, 0.2673], ["Ge", 0.5, 0.5, 0.2673], ["Ge", 0.75, 0.75, 0.2673], ["Ge", 0.125, 0.375, 0.2227], ["Ge", 0.375, 0.125, 0.2227], ["Ge", 0.125, 0.875, 0.2227], ["Ge", 0.375, 0.625, 0.2227], ["Ge", 0.625, 0.375, 0.2227], ["Ge", 0.875, 0.125, 0.2227], ["Ge", 0.625, 0.875, 0.2227], ["Ge", 0.875, 0.625, 0.2227], ["Ge", 0.0, 0.25, 0.1782], ["Ge", 0.25, 0.0, 0.1782], ["Ge", 0.0, 0.75, 0.1782], ["Ge", 0.25, 0.5, 0.1782], ["Ge", 0.5, 0.25, 0.1782], ["Ge", 0.75, 0.0, 0.1782], ["Ge", 0.5, 0.75, 0.1782], ["Ge", 0.75, 0.5, 0.1782], ["Ge", 0.125, 0.125, 0.1336], ["Ge", 0.375, 0.375, 0.1336], ["Ge", 0.125, 0.625, 0.1336], ["Ge", 0.375, 0.875, 0.1336], ["Ge", 0.625, 0.125, 0.1336], ["Ge", 0.875, 0.375, 0.1336], ["Ge", 0.625, 0.625, 0.1336], ["Ge", 0.875, 0.875, 0.1336], ["Ge", 0.0021, 0.9996, 0.0862], ["Ge", 0.2469, 0.2507, 0.0861], ["Ge", 0.0078, 0.4922, 0.0912], ["Ge", 0.2448, 0.7577, 0.0889], ["Ge", 0.4974, 0.0018, 0.0877], ["Ge", 0.7498, 0.2555, 0.0895], ["Ge", 0.4964, 0.5066, 0.0869], ["Ge", 0.7481, 0.7531, 0.089], ["Ge", 0.1022, 0.3566, 0.0413], ["Ge", 0.3762, 0.126, 0.04], ["Ge", 0.1451, 0.8923, 0.0389], ["Ge", 0.3636, 0.6333, 0.0435], ["Ge", 0.6346, 0.3872, 0.0446], ["Ge", 0.8737, 0.135, 0.044], ["Ge", 0.6196, 0.8738, 0.0432], ["Ge", 0.8923, 0.6322, 0.052], ["Ge", 0.9578, 0.2426, 0.9818], ["Ge", 0.3048, 0.9942, 0.9783], ["Ge", 0.0282, 0.7312, 0.0035], ["Ge", 0.2237, 0.5045, 0.0058], ["Ge", 0.5311, 0.245, 1.0], ["Ge", 0.7316, 0.0234, 0.0035], ["Ge", 0.482, 0.7637, 0.9964], ["Ge", 0.7884, 0.504, 0.0049], ["O", 0.9932, 0.4445, 0.7421], ["O", 0.2592, 0.5813, 0.8006], ["O", 0.3377, 0.2034, 0.6234], ["Y", 0.973, 0.555, 0.9269], ["Y", 0.6371, 0.8407, 0.8364], ["O", 0.5571, 0.6839, 0.9573], ["O", 0.4542, 0.5468, 0.738], ["O", 0.5019, 0.0482, 0.762], ["O", 0.9817, 0.1317, 0.7561], ["O", 0.8791, 0.391, 0.9773], ["Y", 0.6017, 0.1813, 0.8077], ["Y", 0.3456, 0.2114, 0.5532], ["O", 0.4461, 0.7367, 0.5644], ["O", 0.3002, 0.3029, 0.4895], ["Y", 0.8959, 0.2703, 0.6241], ["Y", 0.5672, 0.9, 0.7159], ["Y", 0.3055, 0.8234, 0.8905], ["O", 0.7639, 0.2649, 0.5045], ["Y", 0.4725, 0.354, 0.6265], ["O", 0.1301, 0.2912, 0.5594], ["O", 0.2019, 0.9238, 0.9426], ["O", 0.9276, 0.1153, 0.5738], ["O", 0.1135, 0.6062, 0.9813], ["O", 0.1209, 0.1525, 0.4653], ["Y", 0.6967, 0.6103, 0.6448], ["Y", 0.0021, 0.3077, 0.8675], ["Y", 0.1876, 0.3391, 0.6284], ["O", 0.6611, 0.2038, 0.8813], ["O", 0.8057, 0.7986, 0.492], ["O", 0.3051, 0.8011, 0.6419], ["Y", 0.7377, 0.5355, 0.8395], ["Y", 0.8723, 0.9249, 0.5418], ["Y", 0.6685, 0.4282, 0.5503], ["O", 0.1517, 0.5938, 0.4662], ["Y", 0.3718, 0.0085, 0.6308], ["Y", 0.8049, 0.0683, 0.8822], ["O", 0.2339, 0.1139, 0.7811], ["Y", 0.7247, 0.3473, 0.9209], ["O", 0.9224, 0.7264, 0.7165], ["O", 0.2819, 0.0227, 0.6944], ["O", 0.3124, 0.4335, 0.9681], ["Y", 0.4039, 0.1721, 0.7198], ["O", 0.4155, 0.8806, 0.9648], ["O", 0.5354, 0.296, 0.6906], ["Y", 0.358, 0.8883, 0.5369], ["O", 0.5335, 0.3194, 0.951], ["O", 0.0181, 0.4403, 0.634], ["Y", 0.593, 0.419, 0.7409], ["O", 0.2403, 0.8051, 0.4946], ["O", 0.6731, 0.7647, 0.6823], ["O", 0.719, 0.3875, 0.7939], ["O", 0.4523, 0.2949, 0.7774], ["O", 0.3238, 0.4871, 0.6535], ["O", 0.8368, 0.2832, 0.6882], ["O", 0.7734, 0.9854, 0.6972], ["Y", 0.981, 0.5573, 0.6878], ["O", 0.6927, 0.9218, 0.5578], ["O", 0.4988, 0.8944, 0.4889], ["O", 0.7182, 0.1738, 0.7533], ["Y", 0.0174, 0.9746, 0.9473], ["Y", 0.1204, 0.1271, 0.7099], ["O", 0.3431, 0.639, 0.8965], ["Y", 0.2856, 0.4795, 0.7199], ["O", 0.5307, 0.2784, 0.5621], ["Y", 0.0706, 0.0196, 0.6101], ["O", 0.6269, 0.1237, 0.9782], ["O", 0.8645, 0.4415, 0.884], ["O", 0.163, 0.1906, 0.8701], ["Y", 0.9666, 0.241, 0.5235], ["O", 0.5203, 0.0443, 0.6729], ["Y", 0.6276, 0.7482, 0.5329], ["O", 0.9126, 0.166, 0.8365], ["O", 0.7759, 0.7373, 0.875], ["O", 0.0134, 0.4273, 0.4946], ["O", 0.967, 0.9548, 0.8849], ["O", 0.0675, 0.1869, 0.6465], ["O", 0.5329, 0.4975, 0.5056], ["O", 0.4348, 0.1144, 0.8465], ["Y", 0.3586, 0.9685, 0.7989], ["O", 0.8621, 0.3865, 0.5686], ["O", 0.2403, 0.2923, 0.706], ["Y", 0.7614, 0.6843, 0.7484], ["Y", 0.4239, 0.6724, 0.7887], ["Y", 0.4603, 0.5031, 0.9236], ["Y", 0.3043, 0.2568, 0.8248], ["Y", 0.9472, 0.5578, 0.5806], ["O", 0.4447, 0.8297, 0.8397], ["O", 0.8826, 0.6469, 0.6362], ["O", 0.7288, 0.5286, 0.707], ["O", 0.0645, 0.6416, 0.873], ["O", 0.6367, 0.9334, 0.9026], ["O", 0.206, 0.9034, 0.8405], ["Y", 0.0737, 0.0498, 0.822], ["Y", 0.2361, 0.2708, 0.93], ["O", 0.6379, 0.6595, 0.4633], ["O", 0.9623, 0.9052, 0.798], ["O", 0.4584, 0.0461, 0.5654], ["O", 0.1013, 0.4125, 0.9164], ["O", 0.9442, 0.043, 0.4934], ["Y", 0.9541, 0.7833, 0.8483], ["Y", 0.873, 0.2959, 0.7549], ["O", 0.3433, 0.3748, 0.8817], ["O", 0.8149, 0.9598, 0.9618], ["O", 0.0902, 0.1624, 0.9669], ["O", 0.5913, 0.4869, 0.6105], ["Y", 0.733, 0.7794, 0.9385], ["Y", 0.637, 0.1136, 0.5589], ["Y", 0.8231, 0.0051, 0.7656], ["O", 0.9507, 0.8725, 0.5993], ["O", 0.6867, 0.8534, 0.7677], ["Y", 0.0629, 0.5646, 0.7853], ["O", 0.6217, 0.1052, 0.4743], ["O", 0.3272, 0.4111, 0.5761], ["O", 0.1554, 0.6259, 0.7152], ["Y", 0.5235, 0.0922, 0.9081], ["O", 0.7128, 0.1912, 0.6153], ["O", 0.8871, 0.6348, 0.8037], ["Y", 0.2168, 0.521, 0.8668], ["Y", 0.3178, 0.6306, 0.6044], ["Y", 0.6879, 0.1564, 0.6819], ["O", 0.1113, 0.4027, 0.8222], ["O", 0.7105, 0.0185, 0.8253], ["Y", 0.202, 0.4521, 0.5266], ["O", 0.8854, 0.2053, 0.9312], ["O", 0.2347, 0.0021, 0.5765], ["O", 0.1491, 0.588, 0.5724], ["O", 0.6183, 0.4783, 0.8894], ["O", 0.0604, 0.9386, 0.6776], ["Y", 0.2168, 0.8254, 0.6994], ["O", 0.6151, 0.6488, 0.8039], ["O", 0.3546, 0.1102, 0.9432], ["Y", 0.8804, 0.8459, 0.6654], ["O", 0.9572, 0.7662, 0.9544], ["O", 0.3799, 0.8232, 0.7472], ["O", 0.7438, 0.6171, 0.5627], ["O", 0.7824, 0.5846, 0.9572]]}, "structure_after_r2scan": {"lattice_angstrom": [[11.361, 0.0, 0.0], [0.0, 11.361, 0.0], [0.0, 0.0, 31.88]], "sites_fractional": [["Ge", 0.0139, 0.0335, 0.4439], ["Ge", 0.2376, 0.2325, 0.4425], ["Ge", 0.0281, 0.498, 0.446], ["Ge", 0.2194, 0.7269, 0.4469], ["Ge", 0.5265, 0.9905, 0.4468], ["Ge", 0.7151, 0.218, 0.451], ["Ge", 0.5322, 0.5285, 0.45], ["Ge", 0.7516, 0.7408, 0.4416], ["Ge", 0.1332, 0.3713, 0.3973], ["Ge", 0.3787, 0.1088, 0.4047], ["Ge", 0.116, 0.8715, 0.4031], ["Ge", 0.3788, 0.6296, 0.4061], ["Ge", 0.621, 0.3716, 0.4054], ["Ge", 0.8684, 0.1322, 0.401], ["Ge", 0.6388, 0.8751, 0.3972], ["Ge", 0.8831, 0.6133, 0.4032], ["Ge", 0.9979, 0.252, 0.3555], ["Ge", 0.2481, 0.9945, 0.3578], ["Ge", 0.9957, 0.7479, 0.3567], ["Ge", 0.2575, 0.5053, 0.357], ["Ge", 0.4956, 0.2468, 0.3587], ["Ge", 0.7551, 0.0046, 0.3543], ["Ge", 0.5006, 0.7507, 0.3573], ["Ge", 0.7499, 0.493, 0.3583], ["Ge", 0.125, 0.125, 0.3118], ["Ge", 0.375, 0.375, 0.3118], ["Ge", 0.125, 0.625, 0.3118], ["Ge", 0.375, 0.875, 0.3118], ["Ge", 0.625, 0.125, 0.3118], ["Ge", 0.875, 0.375, 0.3118], ["Ge", 0.625, 0.625, 0.3118], ["Ge", 0.875, 0.875, 0.3118], ["Ge", 0.0, 0.0, 0.2673], ["Ge", 0.25, 0.25, 0.2673], ["Ge", 0.0, 0.5, 0.2673], ["Ge", 0.25, 0.75, 0.2673], ["Ge", 0.5, 0.0, 0.2673], ["Ge", 0.75, 0.25, 0.2673], ["Ge", 0.5, 0.5, 0.2673], ["Ge", 0.75, 0.75, 0.2673], ["Ge", 0.125, 0.375, 0.2227], ["Ge", 0.375, 0.125, 0.2227], ["Ge", 0.125, 0.875, 0.2227], ["Ge", 0.375, 0.625, 0.2227], ["Ge", 0.625, 0.375, 0.2227], ["Ge", 0.875, 0.125, 0.2227], ["Ge", 0.625, 0.875, 0.2227], ["Ge", 0.875, 0.625, 0.2227], ["Ge", 0.0, 0.25, 0.1782], ["Ge", 0.25, 0.0, 0.1782], ["Ge", 0.0, 0.75, 0.1782], ["Ge", 0.25, 0.5, 0.1782], ["Ge", 0.5, 0.25, 0.1782], ["Ge", 0.75, 0.0, 0.1782], ["Ge", 0.5, 0.75, 0.1782], ["Ge", 0.75, 0.5, 0.1782], ["Ge", 0.125, 0.125, 0.1336], ["Ge", 0.375, 0.375, 0.1336], ["Ge", 0.125, 0.625, 0.1336], ["Ge", 0.375, 0.875, 0.1336], ["Ge", 0.625, 0.125, 0.1336], ["Ge", 0.875, 0.375, 0.1336], ["Ge", 0.625, 0.625, 0.1336], ["Ge", 0.875, 0.875, 0.1336], ["Ge", 0.001, 0.0004, 0.0857], ["Ge", 0.2474, 0.2499, 0.0866], ["Ge", 0.0097, 0.4892, 0.0915], ["Ge", 0.2465, 0.755, 0.0886], ["Ge", 0.4963, 0.0009, 0.0873], ["Ge", 0.7483, 0.2553, 0.0897], ["Ge", 0.4962, 0.5048, 0.087], ["Ge", 0.7476, 0.7523, 0.0894], ["Ge", 0.0978, 0.3476, 0.0417], ["Ge", 0.3674, 0.119, 0.0393], ["Ge", 0.1376, 0.884, 0.0385], ["Ge", 0.3595, 0.6256, 0.0424], ["Ge", 0.6287, 0.3798, 0.0435], ["Ge", 0.8661, 0.1315, 0.0432], ["Ge", 0.6152, 0.8663, 0.0424], ["Ge", 0.8856, 0.6232, 0.0533], ["Ge", 0.937, 0.2345, 0.9793], ["Ge", 0.2857, 0.9814, 0.9782], ["Ge", 0.0193, 0.7217, 0.0054], ["Ge", 0.2149, 0.4971, 0.0057], ["Ge", 0.5195, 0.2372, 0.0002], ["Ge", 0.7213, 0.0182, 0.0027], ["Ge", 0.4741, 0.7584, 0.9956], ["Ge", 0.7835, 0.4955, 0.0058], ["O", 0.9819, 0.434, 0.7354], ["O", 0.2312, 0.5483, 0.793], ["O", 0.3292, 0.1931, 0.6224], ["Y", 0.9598, 0.5498, 0.9282], ["Y", 0.617, 0.8243, 0.8365], ["O", 0.5363, 0.6799, 0.9534], ["O", 0.4395, 0.5255, 0.7431], ["O", 0.487, 0.0265, 0.7631], ["O", 0.971, 0.1219, 0.7569], ["O", 0.8811, 0.3906, 0.9776], ["Y", 0.5851, 0.1545, 0.8088], ["Y", 0.341, 0.2062, 0.5522], ["O", 0.4382, 0.724, 0.561], ["O", 0.2925, 0.2943, 0.489], ["Y", 0.8846, 0.2555, 0.6236], ["Y", 0.5473, 0.8799, 0.7169], ["Y", 0.2522, 0.7889, 0.8845], ["O", 0.7616, 0.2646, 0.5008], ["Y", 0.4645, 0.3432, 0.6271], ["O", 0.1219, 0.2826, 0.5578], ["O", 0.1906, 0.905, 0.9401], ["O", 0.9181, 0.1039, 0.5722], ["O", 0.1039, 0.5995, 0.9819], ["O", 0.1116, 0.1507, 0.4625], ["Y", 0.6824, 0.5993, 0.6439], ["Y", 0.9701, 0.3003, 0.8682], ["Y", 0.1777, 0.3262, 0.627], ["O", 0.6355, 0.184, 0.8824], ["O", 0.7971, 0.7911, 0.4908], ["O", 0.3093, 0.7861, 0.642], ["Y", 0.7284, 0.5296, 0.8403], ["Y", 0.8635, 0.9168, 0.5409], ["Y", 0.6552, 0.4202, 0.5482], ["O", 0.1485, 0.5903, 0.465], ["Y", 0.363, 0.9977, 0.6305], ["Y", 0.7848, 0.0533, 0.8838], ["O", 0.2209, 0.0997, 0.7808], ["Y", 0.6963, 0.334, 0.9205], ["O", 0.9099, 0.7021, 0.717], ["O", 0.2717, 0.0081, 0.6945], ["O", 0.2906, 0.4338, 0.963], ["Y", 0.3929, 0.1563, 0.7202], ["O", 0.4101, 0.8839, 0.9683], ["O", 0.524, 0.2804, 0.6907], ["Y", 0.349, 0.8783, 0.5368], ["O", 0.5132, 0.3151, 0.952], ["O", 0.0064, 0.4235, 0.6301], ["Y", 0.5816, 0.4006, 0.742], ["O", 0.2306, 0.8043, 0.4928], ["O", 0.6637, 0.7531, 0.6823], ["O", 0.7218, 0.3947, 0.791], ["O", 0.4449, 0.2726, 0.7787], ["O", 0.3145, 0.4691, 0.6534], ["O", 0.8257, 0.2673, 0.6879], ["O", 0.7686, 0.9735, 0.6976], ["Y", 0.9777, 0.5464, 0.6817], ["O", 0.6826, 0.9117, 0.5557], ["O", 0.4879, 0.8965, 0.4877], ["O", 0.7032, 0.1673, 0.7546], ["Y", 0.0054, 0.9587, 0.9473], ["Y", 0.1091, 0.1133, 0.7097], ["O", 0.3365, 0.6145, 0.8769], ["Y", 0.2722, 0.4662, 0.7208], ["O", 0.5249, 0.2694, 0.5617], ["Y", 0.0594, 0.0038, 0.6104], ["O", 0.6145, 0.1174, 0.9771], ["O", 0.8424, 0.4389, 0.8881], ["O", 0.1406, 0.1902, 0.8663], ["Y", 0.9581, 0.2323, 0.5226], ["O", 0.5098, 0.0283, 0.6744], ["Y", 0.6196, 0.7379, 0.5311], ["O", 0.8885, 0.154, 0.8369], ["O", 0.7661, 0.7273, 0.8761], ["O", 0.005, 0.4278, 0.4953], ["O", 0.9533, 0.9469, 0.8854], ["O", 0.058, 0.1724, 0.6459], ["O", 0.525, 0.4868, 0.502], ["O", 0.4167, 0.0917, 0.8474], ["Y", 0.3385, 0.9457, 0.7975], ["O", 0.8468, 0.3719, 0.5681], ["O", 0.2309, 0.276, 0.7071], ["Y", 0.7432, 0.6673, 0.7473], ["Y", 0.4029, 0.6474, 0.7952], ["Y", 0.437, 0.4934, 0.9173], ["Y", 0.3011, 0.2308, 0.8252], ["Y", 0.9345, 0.5418, 0.5772], ["O", 0.4205, 0.8171, 0.84], ["O", 0.869, 0.6332, 0.6334], ["O", 0.7017, 0.5162, 0.7048], ["O", 0.078, 0.6598, 0.8794], ["O", 0.6218, 0.9177, 0.9027], ["O", 0.1763, 0.8855, 0.8351], ["Y", 0.0538, 0.0467, 0.8203], ["Y", 0.2148, 0.2638, 0.928], ["O", 0.6267, 0.6561, 0.4608], ["O", 0.9449, 0.8981, 0.7975], ["O", 0.4477, 0.0376, 0.5654], ["O", 0.0813, 0.4062, 0.9137], ["O", 0.9406, 0.0326, 0.4921], ["Y", 0.9435, 0.7777, 0.8474], ["Y", 0.8639, 0.2886, 0.7546], ["O", 0.3209, 0.3613, 0.8786], ["O", 0.8012, 0.9569, 0.9596], ["O", 0.0666, 0.1562, 0.9621], ["O", 0.5679, 0.4874, 0.6077], ["Y", 0.7169, 0.7706, 0.9388], ["Y", 0.6272, 0.1017, 0.5592], ["Y", 0.8066, 0.9943, 0.7658], ["O", 0.9341, 0.8629, 0.5996], ["O", 0.6726, 0.8385, 0.7671], ["Y", 0.0362, 0.5649, 0.7768], ["O", 0.6175, 0.1033, 0.4717], ["O", 0.3209, 0.4007, 0.575], ["O", 0.1469, 0.6169, 0.7089], ["Y", 0.5, 0.0654, 0.9101], ["O", 0.7012, 0.1749, 0.6159], ["O", 0.8724, 0.6343, 0.8043], ["Y", 0.1865, 0.4997, 0.8603], ["Y", 0.3174, 0.6132, 0.6037], ["Y", 0.6768, 0.1408, 0.6825], ["O", 0.0411, 0.4194, 0.8226], ["O", 0.6954, 0.9999, 0.8258], ["Y", 0.1951, 0.4446, 0.526], ["O", 0.8573, 0.204, 0.9305], ["O", 0.2241, 0.9803, 0.5784], ["O", 0.1436, 0.5765, 0.5727], ["O", 0.5978, 0.4621, 0.8862], ["O", 0.0515, 0.9202, 0.6768], ["Y", 0.2118, 0.8087, 0.6976], ["O", 0.598, 0.64, 0.8062], ["O", 0.3293, 0.102, 0.9438], ["Y", 0.8699, 0.8311, 0.666], ["O", 0.9455, 0.7606, 0.9574], ["O", 0.3651, 0.7992, 0.7487], ["O", 0.7356, 0.6033, 0.5588], ["O", 0.7689, 0.5807, 0.9597]]}, "definitions": "The barrier for holes is the channel's valence edge less the insulator's, and that for electrons is the insulator's conduction edge less the channel's. By our own rule, the glass's valence edge passes over one filled level for every 20 anions, which in oxides usually puts it 0.2 to 0.7 eV under the highest, and with nitrogen can put it further. Its conduction edge passes over up to as many empty levels that are spread over fewer than ten atoms.", "run_times": ["r²SCAN and HSE06 on the channel's crystal in our DFT code (8 atoms): 44 s on 16 vCPUs (Intel Xeon).", "melt, quench and vibrations of the glass with PET-MAD, 6 runs (100 atoms): 794 to 1,457 s each on 4 vCPUs (AMD EPYC, Intel Xeon).", "r²SCAN relaxation of the glass in our DFT code, 6 runs (100 atoms): 71 to 793 s each on 16 vCPUs (AMD EPYC, Intel Xeon).", "levels of the glass in our DFT code, once with HSE06 and twice with dielectric-dependent PBE0, 6 runs (100 atoms): 268 to 374 s each on 16 vCPUs (AMD EPYC, Intel Xeon).", "melt and quench of the insulator on the channel with PET-MAD, 10 runs (224 atoms): 803 to 1,233 s each on 16 vCPUs (AMD EPYC, Intel Xeon).", "r²SCAN relaxation of the stack in our DFT code, 10 runs (224 atoms): 229 to 606 s each on 16 vCPUs (AMD EPYC, Intel Xeon)."]}